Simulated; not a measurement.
{"formula": "SrAg2SnSe3S", "space_group": "P1", "property": "infrared spectrum", "method": {"name": "r²SCAN+rVV10, from the harmonic vibrations at Γ and the Born charges, with the response to a field in r²SCAN", "program": "dft", "known_error": "In our tests of r²SCAN on 200 measured infrared and Raman lines of 41 crystals, half of the frequencies were within 1.6% and nine in ten within 7%, soft ones worst, but no intensity was compared with a measurement."}, "notes": ["By symmetry, the optical modes are 21A, seen in both Raman and infrared spectra.", "Only a few kinds of bond are examined in naming a mode's motion, so it may also stretch others.", "The lines are at their harmonic, transverse frequencies. Stability away from Γ wasn't calculated. Intensities are areas, averaged over directions and for a mole of the formula as it's written. A relative one has the largest as 100. Only the main shares of the kinetic energy are given.", "The values leave out spin–orbit coupling.", "The remaining notes are on the crystal's structure and ground state.", "r²SCAN+rVV10 puts Cu's and Ag's filled d levels too high, so such a compound's gap is typically 0.6 to 1.1 eV too narrow, and can close."], "caution": "Some of these results are doubtful; see the notes after them.", "structure": {"cell": {"a": 6.435, "b": 6.463, "c": 6.484, "alpha": 104.26, "beta": 111.33, "gamma": 113.18}, "sites": [["Ag", "1a", 0, 0, 0], ["Ag", "1a", 0.0037, 0.6145, 0.647], ["Sr", "1a", 0.5048, 0.8215, 0.3325], ["Sn", "1a", 0.4916, 0.3194, 0.8288], ["Se", "1a", 0.4995, 0.9376, 0.854], ["Se", "1a", 0.5004, 0.3449, 0.4483], ["Se", "1a", 0.9067, 0.7069, 0.2103], ["S", "1a", 0.1046, 0.2967, 0.8168]], "relaxed_in": "r²SCAN+rVV10", "starting_structure": "a calculated one from the Open Quantum Materials Database"}, "values": {"infrared_active_lines": 21, "strongest_line_cm-1": null}, "ground_state": {"method": "r²SCAN+rVV10", "program": "dft", "energy_above_hull_meV_per_atom": 19, "magnetic_order": "none"}, "notes_on_the_results": {"notes": ["In r²SCAN+rVV10 the gap is only 0.25 eV, under the 0.3 eV that we ask of an infrared spectrum. So the spectrum's numbers are only as calculated, and none but the number of lines counts as a value.", "The second strongest line, at 340 cm⁻¹, is 90% as strong as the strongest, so a small error could make them change places.", "The Born charges, as means over directions and each element's atoms, are 1.11 for Ag, 2.75 for Sr, 3.02 for Sn, −1.94 for Se and −2.16 for S. A line's dipole needn't follow from the mean Born charges, since their principal values run from 0.47 to 1.53 for Ag, from −2.49 to −1.41 for Se and from −2.79 to −1.67 for S."]}, "run_times": {"this_property": ["r²SCAN+rVV10 finite-difference Γ-point phonons with their ground state (8 atoms, 6×6×6 k-mesh): 10 min on 16 vCPUs (Intel Xeon).", "r²SCAN DFPT permittivity and Born charges with their ground state (8 atoms, 6×6×6 k-mesh, further k-points of its own for the field's response): 3.5 min on 16 vCPUs (Intel Xeon).", "Together these used 3.6 vCPU-hours."]}}